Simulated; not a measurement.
{"formula": "Li5Fe3O2F10", "space_group": "P1", "property": "effective masses", "method": {"name": "r²SCAN+U without spin–orbit coupling or phonons, as the bare bands' conductivity masses, averaged over each edge's carriers at 300 K", "program": "The DFT code and BoltzTraP2 26.3.1"}, "notes": ["A carrier's mass is the harmonic mean over directions.", "The distance to the next band is the least at one k-point, among the states within 0.1 eV of the edge.", "A density-of-states mass is that of one band with both spins which would hold as many carriers.", "The moments are held in their order, which a real crystal may have lost at 300 K. Another order, even of nearly the same energy, can halve or double a heavy mass.", "Values are capped at 50 mₑ. A heavier mass is only rough, and the interpolation's noise can make it far too light.", "These masses can depend strongly on the U, and with the same U two codes differed by a quarter in one of our tests. Real carriers in such a crystal may hop as small polarons, which are left out.", "Coordinates of k are in the reciprocal axes of the conventional cell.", "The remaining notes are on the crystal's structure and ground state.", "In our tests on five chlorides and bromides, the gap in r²SCAN with a U was up to 1.5 eV too narrow. We have tested no fluoride, whose gap may be several eV too narrow.", "r²SCAN+U can choose the wrong magnetic order, or give one to a crystal that really has none."], "caution": "Some of these results are doubtful; see the notes after them.", "structure": {"cell": {"a": 5.057, "b": 5.432, "c": 8.821, "alpha": 106.44, "beta": 90.1, "gamma": 117.12}, "sites": [["Li", "1a", 0, 0, 0], ["Li", "1a", 0.0907, 0.1541, 0.3619], ["Li", "1a", 0.5815, 0.0594, 0.511], ["Li", "1a", 0.6763, 0.2046, 0.8505], ["Li", "1a", 0.7867, 0.5325, 0.2678], ["Fe", "1a", 0.3198, 0.5753, 0.7625], ["Fe", "1a", 0.3419, 0.6373, 0.1257], ["Fe", "1a", 0.8593, 0.6629, 0.6184], ["O", "1a", 0.7338, 0.8432, 0.7956], ["O", "1a", 0.9106, 0.4067, 0.7107], ["F", "1a", 0.2732, 0.8591, 0.3115], ["F", "1a", 0.2961, 0.8429, 0.9846], ["F", "1a", 0.3049, 0.8944, 0.6592], ["F", "1a", 0.3523, 0.3554, 0.2137], ["F", "1a", 0.3651, 0.3737, 0.9125], ["F", "1a", 0.3948, 0.3599, 0.5559], ["F", "1a", 0.773, 0.8429, 0.1573], ["F", "1a", 0.803, 0.8454, 0.4643], ["F", "1a", 0.8591, 0.3662, 0.4088], ["F", "1a", 0.9113, 0.3686, 0.0664]], "relaxed_in": "r²SCAN+U (U = 2.5 eV on Fe)", "starting_structure": "a calculated one from the Alexandria database"}, "values": {"electron_mass_mₑ": "over 50", "electron_masses_by_direction_mₑ": {"at 3° from [1−10]": "over 50", "at 7° from [110]": "over 50", "normal to the ab plane": "over 50"}, "electron_density_of_states_mass_mₑ": 31, "effective_density_of_conduction_states_at_300_K_per_cm3": 4.3e+21, "conduction_bottom_at": "zone-boundary point k = (0.5, 0, −0.5)", "distance_to_the_next_conduction_band_of_its_spin_eV": 0.01, "distance_to_the_conduction_bottom_of_the_other_spin_eV": 0.56, "hole_mass_mₑ": 3.6, "hole_masses_by_direction_mₑ": {"at 7° from a": 1.5, "at 20° from the normal to the ac plane": 5.5, "normal to the ab plane": "over 50"}, "hole_density_of_states_mass_mₑ": 3.5, "effective_density_of_valence_states_at_300_K_per_cm3": 1.7e+20, "valence_top_at": "Γ", "distance_to_the_next_valence_band_of_its_spin_eV": 0.88, "distance_to_the_valence_top_of_the_other_spin_eV": 0.18}, "ground_state": {"method": "r²SCAN+U", "program": "dft", "energy_above_hull_meV_per_atom": 76, "magnetic_order": "ferrimagnetic", "kind_of_order_is_decided_in_this_method": false}, "notes_on_the_results": {"notes": ["Electrons, whose edge lies at the zone-boundary point k = (0.5, 0, −0.5): 180 mₑ at 3° from [1−10], 290 at 7° from [110] and 11000 normal to the ab plane, with a harmonic mean of 330. Their density-of-states mass, that of one band with both spins which would hold as many carriers as all their valleys do, is 30.8 mₑ. At the edge's own wavevector, the next band of its spin lies 0.03 eV higher. Among the states within 0.1 eV of the edge, that vertical distance falls to about 0.01 eV. The other spin's edge lies about 0.56 eV higher.", "Holes, whose edge lies at Γ: 1.53 mₑ at 7° from a, 5.47 at 20° from the normal to the ac plane and 1700 normal to the ab plane, with a harmonic mean of 3.59. Their density-of-states mass, that of one band with both spins which would hold as many carriers as all their valleys do, is 3.52 mₑ. At the edge's own wavevector, the next band of its spin lies 1.03 eV lower. Among the states within 0.1 eV of the edge, that vertical distance falls to about 0.88 eV. The other spin's edge lies about 0.18 eV lower.", "The remaining notes are on the crystal's structure and ground state.", "The magnetic order is undecided, since the lowest states are too close to rank with confidence."], "on_the_method": {"known_error": "We have no test on magnets or on bands as narrow as its electrons' and holes', whose masses depend strongly on the functional and the U, and whose real carriers often hop as small polarons."}}, "run_times": {"this_property": ["r²SCAN+U single point with band energies, 4 runs (20 atoms, 224 k-points, spin-polarised): from 59 s (bands at 132 k-points) to 2.2 min (bands at 320 k-points) on 16 vCPUs (Intel Xeon), summing to 6.7 min.", "BoltzTraP2, band interpolation and Boltzmann transport (20 atoms, 5 bands, 396 irreducible k-points): 5 s on 4 vCPUs (AMD EPYC).", "Together these used 1.8 vCPU-hours."]}}